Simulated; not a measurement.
{"formula": "GaN", "space_group": "F-43m", "property": "relaxed structure and ground state", "method": {"name": "SCAN", "program": "VASP 6.6.1", "in_general": "The crystal is relaxed with density functional theory in VASP, a plane-wave PAW code, using SCAN, a meta-GGA functional, with spin. DFT starts from a learned potential's guess (PET-MAD or PET-OMat) where that lies near the starting structure, and from the starting structure too where the guess goes far. A few collinear magnetic orders are tried wherever a moment survives, and the relaxation keeps the starting symmetry unless such an order lowers it. All this is at 0 K, for perfectly ordered crystals, without zero-point energy, spin–orbit coupling, a Hubbard U or long-range dispersion forces. VASP gives the energies, forces and stresses, and our own optimiser moves the atoms and the cell, with the stress corrected for the finite cutoff."}, "values": {"volume_Å3_per_atom": 11.37, "density_g_per_cm3": 6.11, "formation_energy_eV_per_atom": -0.587, "band_gap_eV": 2.08, "least_direct_gap_eV": 2.08, "magnetic_order": "none"}, "structure": {"cell": {"a": 4.498}, "sites": [["Ga", "4a", 0, 0, 0], ["N", "4c", 0.25, 0.25, 0.25]], "relaxed_in": "SCAN", "starting_structure": "a calculated one from the Open Quantum Materials Database", "before_relaxation": {"space_group": "F-43m", "cell": {"a": 4.516}, "sites": [["Ga", "4a", 0, 0, 0], ["N", "4c", 0.25, 0.25, 0.25]]}}, "notes_on_the_results": {"notes": ["Relaxed GaN: space group F-43m, 2 atoms in the primitive cell, 11.37 Å³ per atom, 6.11 g/cm³", "Neighbours: Ga has 4 N at 1.95 Å [GaN₄ tetrahedron]. N has 4 Ga at 1.95 Å. The shortest Ga–Ga distance is 3.18 Å.", "Formation energy: −0.587 eV per atom, from α-Ga (space group Cmce) and N₂ molecules.", "Magnetism: no moments survive from a start with parallel spins.", "Band gap (SCAN): 2.08 eV, direct, at Γ."]}, "run_times": {"this_calculation": ["VASP, SCAN single point, 2 runs (2 atoms): 46 s (10×10×10 k-mesh) and 54 s (6×6×6 k-mesh, spin-polarised, light settings) on 4 vCPUs (Intel Xeon).", "The learned potential PET-OMat, finite-difference Hessian to precondition DFT's relaxation (2 atoms): 9 s on 4 vCPUs (AMD EPYC).", "VASP, SCAN relaxation (2 atoms, 6×6×6 k-mesh, 3 steps): 69 s on 4 vCPUs (Intel Xeon).", "VASP, SCAN single point with band energies (2 atoms, 7×7×7 k-mesh, bands at 98 k-points): 65 s on 4 vCPUs (Intel Xeon).", "Together these used 16 vCPU-minutes."]}}